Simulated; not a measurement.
{"formula": "SrLaAuSe2S", "space_group": "Cmcm", "property": "lattice thermal conductivity", "of": {"temperature_K": 600}, "method": {"name": "the phonons' Boltzmann equation with three-phonon, four-phonon and isotope scattering, and wave-like tunnelling between branches, on forces from r²SCAN+rVV10", "program": "The DFT code, phono3py 4.13 and FourPhonon 1.3, with our own scripts for the force constants", "known_error": "In our tests near 300 K, some in PBEsol, crystals that were too anharmonic for this method or had imaginary modes came out at 0.3 to 4 times the measured value."}, "notes": ["The crystal is taken as perfectly ordered, and any mixing of its elements on one kind of site, as in a solid solution, would usually lower the conductivity, and greatly if their masses differ widely.", "Wavevectors q are in the reciprocal axes of the conventional cell. After ≡ comes the shortest equivalent one.", "The values leave out spin–orbit coupling.", "The remaining notes are on the crystal's structure and ground state.", "The gap in r²SCAN+rVV10 is typically 20 to 30% too narrow, by our tests."], "caution": "Some of these results are doubtful; see the notes after them.", "structure": {"cell": {"a": 4.209, "b": 13.619, "c": 10.739}, "sites": [["Sr", "4c", 0, 0.2572, 0.25], ["La", "4a", 0, 0, 0], ["Au", "4c", 0, 0.5266, 0.25], ["Se", "8f", 0, 0.3492, 0.5653], ["S", "4c", 0, 0.9156, 0.25]], "relaxed_in": "r²SCAN+rVV10", "starting_structure": "a calculated one from the Open Quantum Materials Database"}, "values": {"conductivity_W_per_m_K": null}, "ground_state": {"method": "r²SCAN+rVV10", "program": "dft", "energy_above_hull_meV_per_atom": 78, "magnetic_order": "none"}, "notes_on_the_results": {"notes": ["The conductivity isn't settled, since in displacements as large as thermal motion's at 600 K the cubic forces are 31.5% of the harmonic ones, and we trust force constants of the lattice at rest only up to 30%. The fitted force constants give no imaginary phonon.", "Its phonons' widths are on average 41.1% of their frequencies, counting none as over 100%, where we trust this perturbation theory only up to 8%. The solution itself came to 0.27 W/(m K), as a mean over directions. That and the figures below may be far off, and count as no values. In our tests, crystals that were too anharmonic mostly came out at 0.4 to 0.9 times their measured conductivities, but CuI at 4 times. The force constants were fitted to the forces in 118 randomly displaced supercells, with Born charges found by perturbation theory with r²SCAN.", "By direction, the solution came to 0.33 W/(m K) along a, 0.22 along b and 0.26 along c.", "The heat capacity is 1.60 MJ/(m³ K). In displacements as large as classical thermal motion's, the cubic forces are 31% of the harmonic ones. The strongest bonds set that figure, which says little of a loosely held atom. Over all the modes, most of which carry little heat, the phonons' widths are on average 41.1% of their frequencies. Four-phonon collisions make 36% of the scattering of those that carry the heat.", "Half of the heat is carried by phonons below 86 cm⁻¹, and nine tenths below 151, in a spectrum that reaches 252. Half is carried by free paths of over 0.41 nm, in modes that hold 7.5% of the heat capacity. Half is carried by phonons that are faster than 1.1 km/s, and half by those that live longer than 0.37 ps. These medians follow whichever modes still carry the heat, so more scattering can raise them.", "By frequency, in steps of 20 cm⁻¹ from zero, the shares of the heat are 8, 17, 11, 11, 17, 14, 9, 8 and 4%, with 3% above 180. By branch, counted from the lowest at each wavevector, the first 6 carry 4, 1, 9, 5, 7 and 2%, and the other 30 together 72%.", "These are the 8 modes with the largest shares of the heat on this mesh of 750 wavevectors, each with its number of equivalent wavevectors, its frequency, speed and lifetime, and their joint share: branch 4 at q = (0, 1/5, 0), ×2, 17 cm⁻¹, 3.3 km/s, 3.4 ps, 2.6%; branch 5 at q = (0, 0, 1/5), ×2, 23 cm⁻¹, 3.2 km/s, 1.6 ps, 1.6%; branch 5 at q = (0, 1/5, 1/5), ×4, 26 cm⁻¹, 2.8 km/s, 1.1 ps, 1.3%; branch 1 at q = (0, 1/5, 0), ×2, 7 cm⁻¹, 1.4 km/s, 7.2 ps, 1.0%; branch 1 at q = (1/15, 0, 0), ×2, 11 cm⁻¹, 2.0 km/s, 2.8 ps, 0.9%; branch 1 at q = (0, 0, 1/5), ×2, 9 cm⁻¹, 1.7 km/s, 3.1 ps, 0.9%; branch 5 at q = (1/15, 1/5, 1/5), ×8, 35 cm⁻¹, 3.0 km/s, 0.37 ps, 0.9%; branch 3 at q = (0, 1/5, 2/5), ×4, 21 cm⁻¹, 1.5 km/s, 3.3 ps, 0.8%. The modes nearest Γ also stand for the longer waves that the mesh misses, so their shares, and those of the lowest frequencies, depend on the mesh. The four-phonon rates are sampled at random, so the lifetime and share of a mode that is scattered mostly that way can be far off.", "It would be 39% higher without four-phonon scattering, the same with one isotope of each element, and 1% lower by relaxation times, which treat every collision as resisting the flow. Tunnelling between modes gives 71% of it, or 0.19 W/(m K), which is left out of the shares of the heat above. In grains of 100 nm, whose walls scatter every phonon, it is 0.27 W/(m K), or 100% as much. That includes 0.19 W/(m K) of tunnelling, which was calculated again with the walls' scattering added to the modes' widths. Of the heat in those grains, tunnelling aside, half is carried below 86 cm⁻¹ and nine tenths below 151, and the lowest three branches carry 14%. With tunnelling, the conductivity within such a grain is 0.33 W/(m K) along a, 0.22 along b and 0.26 along c. Tunnelling isn't calculated again for the mean values without four-phonon scattering and with one isotope of each element, but is held at 0.19 W/(m K).", "By the fitted force constants, the lowest optical mode at Γ is 12 cm⁻¹, moving the atoms mostly along a, with 66% of its kinetic energy on Au and 20% on Se; and the lowest mode of the waves that double the cell, at the zone-boundary point q = (1, 0, 0) ≡ (0, 1, 0), is 8 cm⁻¹, moving the atoms mostly along a, with 96% of its kinetic energy on Au. Under 40 cm⁻¹ the fit can be off by tens of cm⁻¹, and can hide a weak instability. A mode can be low because its atoms are heavy, so these shares needn't show which atom is held most loosely.", "At 600 K its phonons are strongly damped. Heat then also shifts their frequencies, which is left out, and can change the value by a third or more.", "In its harmonic spectrum, by frozen waves, a mode at Γ or on the zone's boundary is too soft, beside the calculation's noise, to be sure of its frequency or that it's real."]}, "run_times": {"this_property": ["Drawing of randomly displaced supercells: 1 s on 4 vCPUs (AMD EPYC).", "r²SCAN+rVV10 single point, 122 runs: from 8 s (36 atoms, 2×2×2 k-mesh) to 1.7 min (60 atoms, 24 k-points) on 16 vCPUs, summing to 45 min.", "r²SCAN DFPT permittivity and Born charges with their ground state (12 atoms, 81 k-points, further k-points of its own for the field's response): 72 s on 16 vCPUs (AMD EPYC).", "phono3py and FourPhonon, phonon Boltzmann transport with three-phonon scattering and randomly sampled four-phonon processes, after a fit of force constants to given forces (12 atoms, 750 three-phonon q-points): 3.6 min on 16 vCPUs (Intel Xeon).", "Together these used 13 vCPU-hours."]}}